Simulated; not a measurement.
{"formula": "Ti3SnO8", "space_group": "P2", "property": "electric field gradients and quadrupole couplings", "method": {"name": "r²SCAN", "program": "dft", "known_error": "In our tests on 74 crystals, 83 quadrupole couplings of various elements lay typically 10% from the measured ones, and within 25% four times in five, though small ones can be far off."}, "notes": ["The gradients are for atoms at rest. Vzz is the tensor's principal value of largest size. A coupling is the size of eQVzz/h, for the isotope's tabulated quadrupole moment Q (Stone, IAEA, INDC(NDS)-0833, 2021). A site's number counts its element's sites in the structure's order.", "Spin–orbit coupling is left out, which can move the gradients at and beside Sn. In our tests it moved some heavy elements' by next to nothing, and Bi's in Bi₂Se₃ by over half.", "The remaining notes are on the crystal's structure and ground state.", "The gap in r²SCAN is typically 20 to 30% too narrow, by our tests."], "values": {"sites": {"Ti1": {"Vzz_1e21_V_per_m2": 2.95, "asymmetry": 0.51, "Vzz_axis": "along b", "isotope": "49Ti", "quadrupole_coupling_size_MHz": 17.6, "highest_NQR_line_MHz": 3.67}, "Ti2": {"Vzz_1e21_V_per_m2": -2.02, "asymmetry": 0.67, "Vzz_axis": "at 39° to its shortest bond (to O)", "isotope": "49Ti", "quadrupole_coupling_size_MHz": 12.1, "highest_NQR_line_MHz": 2.47}, "Ti3": {"Vzz_1e21_V_per_m2": 3.92, "asymmetry": 0.61, "Vzz_axis": "along b", "isotope": "49Ti", "quadrupole_coupling_size_MHz": 23.4, "highest_NQR_line_MHz": 4.82}, "Sn": {"Vzz_1e21_V_per_m2": 3.91, "asymmetry": 0.71}, "O1": {"Vzz_1e21_V_per_m2": 6.97, "asymmetry": 0.71, "isotope": "17O", "quadrupole_coupling_size_MHz": 4.32, "highest_NQR_line_MHz": 1.2}, "O2": {"Vzz_1e21_V_per_m2": -2.5, "asymmetry": 0.75, "isotope": "17O", "quadrupole_coupling_size_MHz": 1.54, "highest_NQR_line_MHz": 0.426}, "O3": {"Vzz_1e21_V_per_m2": -5.26, "asymmetry": 0.75, "isotope": "17O", "quadrupole_coupling_size_MHz": 3.26, "highest_NQR_line_MHz": 0.898}, "O4": {"Vzz_1e21_V_per_m2": -4.58, "asymmetry": 0.54, "isotope": "17O", "quadrupole_coupling_size_MHz": 2.83, "highest_NQR_line_MHz": 0.808}}}, "structure": {"cell": {"a": 4.599, "b": 5.589, "c": 4.97, "beta": 90.49}, "sites": [["Ti", "1a", 0, 0, 0], ["Ti", "1b", 0, 0.658, 0.5], ["Ti", "1c", 0.5, 0.5131, 0], ["Sn", "1d", 0.5, 0.1578, 0.5], ["O", "2e", 0.2188, 0.9296, 0.6772], ["O", "2e", 0.2324, 0.7054, 0.175], ["O", "2e", 0.2651, 0.2091, 0.155], ["O", "2e", 0.2694, 0.4453, 0.6739]], "relaxed_in": "r²SCAN", "starting_structure": "a calculated one from the Alexandria database"}, "ground_state": {"method": "r²SCAN", "program": "dft", "energy_above_hull_meV_per_atom": 23, "magnetic_order": "none"}, "run_times": {"this_property": ["r²SCAN single point with electric field gradients (12 atoms, 300 k-points): 25 s on 4 vCPUs (AMD EPYC)."]}}